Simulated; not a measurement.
{"formula": "NaV(SO4)2", "space_group": "C2/m", "property": "dielectric response", "method": {"name": "r²SCAN+U (U = 1 eV on V) finite displacements for the vibrations and the Born charges, by forces and Berry phases, and HSE06 perturbation theory for the electronic permittivity, at 0 K, in its magnetic order and averaged over that order's domains", "program": "dft", "known_error": "In our tests of this method on magnetic insulators in which HSE06 gave a value, most of them with a U, the electronic permittivity was typically 5% from the measured one (12 crystals, whose mean errors reached 10%), and the static one typically 7% (15, many measured at room temperature, whose mean errors reached 21%)."}, "notes": ["Perturbation theory here doesn't take r²SCAN with spin, so the electronic permittivity is HSE06's, on the same structure.", "The indices and the reflectance, at normal incidence, hold well below the gap and above the vibrations, and the polarisability is by Clausius and Mossotti's relation. A single permittivity is a mean over directions, and the single index and the reflectance follow from the mean electronic permittivity. The principal indices are listed lowest first, and the birefringence is their spread.", "Tensors have x along a and y in the plane of a and b, and a Born tensor is that of the atom at its site's listed position, with a row for each direction of the field. An element's sites are numbered in the structure's order.", "The listed frequencies are harmonic, at Γ and transverse, with each degenerate set given once. Stability away from Γ wasn't calculated.", "The remaining notes are on the crystal's structure and ground state.", "In our tests on oxides, the gap in r²SCAN with a U missed measured ones by 0.5 eV on average, and was about as often too wide as too narrow.", "r²SCAN+U can choose the wrong magnetic order, or give one to a crystal that really has none."], "caution": "The crystal's structure or ground state is in some doubt; see the notes after the results.", "structure": {"cell": {"a": 8.081, "b": 5.177, "c": 7.074, "beta": 90.33}, "sites": [["Na", "2a", 0, 0, 0], ["V", "2c", 0, 0, 0.5], ["S", "4i", 0.3588, 0, 0.7214], ["O", "4i", 0.2427, 0, 0.5603], ["O", "4i", 0.2816, 0, 0.9041], ["O", "8j", 0.0313, 0.2667, 0.2965]], "relaxed_in": "r²SCAN+U (U = 1 eV on V)", "starting_structure": "a measured one from the Crystallography Open Database"}, "values": {"static_permittivity": 7.44, "electronic_permittivity": 2.7, "ionic_permittivity": 4.73, "refractive_index": 1.64, "principal_refractive_indices": [1.59, 1.64, 1.702], "birefringence": 0.112, "reflectance_below_the_gap": 0.059, "electronic_polarisability_Å3_per_formula_unit": 12.8, "static_permittivity_tensor": [[6.18, 0, -0.07], [0, 11.1, 0], [-0.07, 0, 5.05]], "electronic_permittivity_tensor": [[2.68, 0, -0.04], [0, 2.9, 0], [-0.04, 0, 2.54]], "born_charges_e": [{"site": "Na", "mean": 1.21, "tensor": [[1.12, 0, 0.07], [0, 1.08, 0], [-0.12, 0, 1.43]]}, {"site": "V", "mean": 3.77, "tensor": [[3.88, 0, -0.74], [0, 4.59, 0], [0.34, 0, 2.84]]}, {"site": "S", "mean": 4.08, "tensor": [[4.12, 0, 0.71], [0, 4.71, 0], [-0.57, 0, 3.43]]}, {"site": "O1", "mean": -1.64, "tensor": [[-2.6, 0, -1.19], [0, -0.95, 0], [-0.68, 0, -1.36]]}, {"site": "O2", "mean": -1.35, "tensor": [[-1.22, 0, 0.28], [0, -1.04, 0], [0.55, 0, -1.8]]}, {"site": "O3", "mean": -1.79, "tensor": [[-1.4, -0.87, 0.26], [-0.92, -2.78, 0.7], [0.3, 0.5, -1.2]]}], "infrared_active_frequencies_cm-1": [82, 133, 143, 160, 199, 211, 285, 302, 428, 452, 482, 584, 611, 681, 961, 978, 1084, 1244], "permittivity_that_each_adds": [0.83, 0.01, 0.04, 0.47, 0.06, 0.26, 1.38, 0.58, 0.14, 0.01, 0.09, 0.07, 0.0, 0.05, 0.37, 0.09, 0.19, 0.1], "other_optical_frequencies_cm-1": [93, 131, 171, 179, 226, 314, 448, 479, 582, 597, 679, 880, 988, 1079, 1313], "highest_polar_longitudinal_frequency_cm-1": 1322}, "ground_state": {"method": "r²SCAN+U", "program": "dft", "energy_above_hull_meV_per_atom": 0, "magnetic_order": "antiferromagnetic", "kind_of_order_is_decided_in_this_method": false}, "notes_on_the_results": {"notes": ["Of the 4.73 that the ions add to the mean permittivity, 1.38 comes from the vibration at 285 cm⁻¹ (kinetic energy 63% V and 36% O), 0.83 from that at 82 cm⁻¹ (73% Na and 24% O) and 0.58 from that at 302 cm⁻¹ (71% V and 21% O). The polar vibrations' mean frequency, weighted by what each adds and taken over inverse squares, is 164 cm⁻¹.", "The lowest optical vibration's kinetic energy is 73% Na and 24% O, and the highest one's 56% O and 44% S.", "The structure's symmetry forbids piezoelectricity.", "For comparison, the crystal was relaxed again and calculated wholly in PBEsol, with a U of 2.4 eV on V. Its volume there is 1.9% larger. Its gap on the k-mesh is then 1.51 eV. That gives a mean electronic permittivity of 3.01 and a static one of 8.37, with the lowest vibration at 72 cm⁻¹. That relaxation, and any run in PBEsol with phonons or Berry phases, count in this record's times, but not in its values.", "The remaining notes are on the crystal's structure and ground state.", "The magnetic order is undecided, since the lowest states are too close to rank with confidence.", "The gap depends on the order: in r²SCAN+U and on the same k-points, another state, with a net moment of 2.0 μB per formula unit, has a gap that is 0.36 eV narrower."]}, "run_times": {"this_property": ["r²SCAN+U finite-difference Γ-point phonons with their ground state (24 atoms, 54 k-points, spin-polarised): 11 min on 16 vCPUs (AMD EPYC).", "r²SCAN+U single point with Berry-phase polarisation, 37 runs (24 atoms, 96 k-points, spin-polarised): 18 s to 2.6 min each on 16 vCPUs, summing to 29 min.", "HSE06 single point (24 atoms, 16 k-points, spin-polarised): 4.8 min on 16 vCPUs (AMD EPYC).", "HSE06 DFPT permittivity and Born charges with their ground state (24 atoms, 16 k-points, further k-points of its own for the field's response, spin-polarised): 4.2 min on 32 vCPUs (AMD EPYC).", "PBEsol+U single point, 3 runs (24 atoms, spin-polarised): from 9 s (45 k-points) to 24 s (160 k-points) on 16 vCPUs (AMD EPYC), summing to 42 s.", "PBEsol+U single point, 2 runs (24 atoms, 24 k-points, spin-polarised, light settings): 16 s each on 4 vCPUs (AMD EPYC).", "PBEsol+U search for the lowest filling of the orbitals, 2 runs (24 atoms, 12 k-points, spin-polarised, light settings): 8 s to 2.5 min each on 4 vCPUs (AMD EPYC).", "PBEsol+U relaxation (24 atoms, 45 k-points, spin-polarised, 7 steps): 17 s on 16 vCPUs (AMD EPYC).", "PBEsol+U single point with band energies, 3 runs (24 atoms, 160 k-points, spin-polarised): from 24 s (bands at 30 k-points) to 34 s (bands at 146 k-points) on 16 vCPUs (AMD EPYC), summing to 83 s.", "PBEsol+U DFPT Γ-point phonons, permittivity and Born charges with their ground state (24 atoms, 54 k-points, 96-point k-mesh for the field's response in a reduced basis, spin-polarised): 40 min on 16 vCPUs (AMD EPYC).", "Together these used 26 vCPU-hours."]}}